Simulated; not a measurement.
{"formula": "GeO2", "space_group": "P4_2/mnm", "property": "point defect", "of": {"defect": "Al on Ge's site"}, "method": {"name": "DD-RSH-CAM supercell at one k-point, with the atoms relaxed from where r²SCAN left them after a search in PBEsol (or, for a state with two separate holes, where PBEsol+U then moved them), and corrected for its size, with r²SCAN's changes of energy in a larger supercell of 234 atoms", "program": "VASP 6.6.1, with our DFT code for the band gap and the permittivities, and pydefect 0.10.1 for the correction", "known_error": "Four deep acceptors' levels were 0.4 to 1.2 eV deeper than measured; those tests had no larger supercell and no relaxation in the hybrid. No level for a second hole on a separate O was checked against measurement."}, "notes": ["Charges from +1 to −1 were calculated, in a supercell of 96 atoms whose images lie 10.5 Å apart. There, at one mean-value k-point, away from Γ, VASP relaxed ten defect structures with PBEsol, and then, with r²SCAN, the best at each charge that the defect held. A relaxation stops, often at its first step in the second functional, once it is predicted to gain under 4 meV more in the first or 8 meV in the second, and that gain is counted. One that runs out of steps may have up to 50 meV left. The size correction (after Kumagai and Oba) uses a static permittivity of 10.4 to 14.1 by axis.", "The remaining notes are on the crystal's structure and ground state.", "The gap in r²SCAN is typically 20 to 30% too narrow, by our tests."], "caution": "Some of these results are doubtful; see the notes after them.", "values": {"host_band_gap_eV": 5.2, "stable_charges": [1, 0, -1], "further_charges_may_be_stable": true, "transition_levels": [{"charges": "+1/0", "above_valence_band_eV": 1.29, "below_conduction_band_eV": 3.91}, {"charges": "0/-1", "above_valence_band_eV": 1.49, "below_conduction_band_eV": 3.71}], "capture_of_a_carrier": {"charge_before": 0, "captures": "electron", "zero_phonon_line_eV": 3.71, "relaxation_energy_eV": 1.56, "mean_phonon_energy_meV": 63, "huang_rhys_factor": 24.7, "classical_barrier_to_nonradiative_capture_eV": 0.74, "emission_peak_if_radiative_eV": 2.15, "emission_width_at_300_K_eV": 0.81}}, "structure": {"cell": {"a": 4.411, "c": 2.87}, "sites": [["Ge", "2a", 0, 0, 0], ["O", "4f", 0.306, 0.306, 0]], "relaxed_in": "r²SCAN", "starting_structure": "a measured one from the Crystallography Open Database"}, "ground_state": {"method": "r²SCAN", "program": "our DFT code", "energy_above_hull_meV_per_atom": 0, "magnetic_order": "none"}, "notes_on_the_results": {"notes": ["VASP then relaxed the perfect cell and four of the defect's structures in DD-RSH-CAM, on the same lattice. The perfect cell's atoms moved by up to 0.01 Å, which gained 0.09 eV, and the defect's structures were given the same moves beforehand. The valence-band top is the perfect cell's highest level, moved by r²SCAN's step from its k-point to the true top. The gap of 5.20 eV is DD-RSH-CAM's by our DFT code on r²SCAN's structure, plus the 0.07 eV by which relaxing widened it at the cell's k-point. DD-RSH-CAM's share of exact exchange falls from 100% at short range to 25% at long range, which is the inverse of the crystal's electronic permittivity, and is half way between at 0.3 Å.", "With r²SCAN, VASP also relaxed the states that are stable or nearly so in a larger supercell, of 234 atoms whose images lie 13.5 Å apart, and corrected them likewise. That changed their energies by 0.00 eV at 0 and −0.02 eV at −1. DD-RSH-CAM wasn't run in that cell, and its energies at those charges are given the same changes.", "At a charge of +1, DD-RSH-CAM was also run on a state with two holes on separate O atoms and parallel spins, which PBEsol and r²SCAN seldom keep. For its structure, VASP relaxed the state at a charge of 0 in PBEsol with a Hubbard U of 7 eV on O's 2p shell. It then started a second hole on each of two likely O atoms nearby, in turn, and kept the lowest result. The atoms' moves as that hole settled were added to the structure that the hybrid has at 0, and the hybrid relaxed them from there. No energy here includes the U. That state takes the same change from the larger supercell as the state at a charge of 0. With its holes 2.9 Å apart, and both 1.9 Å from the defect, it lies 0.75 eV below the search's own state at a charge of +1, and so is the one that counts. The search's state has no spin, and holds both holes in an O–O bond of 1.46 Å, a peroxide. The search may have missed a peroxide on another pair of O atoms that is lower than either state. That would put the second hole's level further above the valence-band top, and could leave the charge between the two levels unstable. The separate holes were calculated on no other pair of O atoms, nor with opposed spins, so a state with two holes may lie lower than any here. Nor was a third hole started on a further O, which might add a level.", "As the Fermi level rises through the gap, the defect's charge goes from +1 to 0, then −1. (+1/0) lies 1.29 eV above the valence-band top and 3.91 eV below the conduction-band bottom. (0/−1) lies 1.49 eV above the valence-band top and 3.71 eV below the conduction-band bottom.", "Counting from the valence-band top, the study from r²SCAN's energies, in HSE06's gap of 3.7 eV, has (0/−1) at 0.68 eV. That puts (0/−1) 3.05 eV below HSE06's conduction-band bottom. That study's energy at a charge of 0 isn't plain r²SCAN's, whose self-interaction tends to spread a carrier. The trapped hole's energy is taken from its orbital, as calculated in the same structure without that carrier.", "At a charge of −1, it has 6 O at 1.89 to 1.94 Å, where Ge had 6 O at 1.87 to 1.92 Å. At a charge of 0, with one unpaired electron and 84% of the atoms' spin on one O, it has 6 O at 1.82 to 2.00 Å, where Ge had 6 O at 1.87 to 1.92 Å. At a charge of +1, with two unpaired electrons and 85% of the atoms' spin on two O, it has 6 O at 1.81 to 2.00 Å, where Ge had 6 O at 1.87 to 1.92 Å.", "The defect's own relaxation in DD-RSH-CAM gained 0.01 eV at +1, 0.09 eV at 0 and 0.06 eV at −1. With self-interaction taken out, the study in r²SCAN traps a hole 0.68 eV from the valence-band top, at a charge of 0. Methods can differ by half an eV or more on such a carrier, even on one structure.", "At a charge of 0 the defect can capture an electron from the conduction-band bottom, which frees 3.71 eV. The atoms then move, by 2.4 amu^½ Å in mass-weighted distance, and give 1.56 eV to phonons, so the emission peaks at 2.15 eV. Of that relaxation, 0.36 eV is the correction for the cell's size, mostly for the ions' polarisation beyond it. The motion and its forces are only those within the cell. By the forces that set off that motion, the phonons' mean energy is 63 meV, and so the Huang–Rhys factor is 25. That makes the band 0.74 eV wide at half its height in the cold, and 0.81 eV at 300 K. The two states' parabolas cross 0.74 eV up, which is the classical barrier to capture without light. Any error in DD-RSH-CAM's gap passes into these energies. Stiff modes rule the phonons' mean energy, so the Huang–Rhys factor is a lower bound. This hybrid's light wasn't checked against measurement.", "Except in the state with two separate holes, each charge's spin was chosen in PBEsol, at a k-point that splits degenerate levels, so a higher one may be the true one. Only the nearest neighbours are listed, so longer bonds may be left out.", "The charge 0 is stable by only 0.10 eV, which is within this method's error, so it may not be stable at all. In our tests on nine oxides of Zn, Cd or main-group metals, DD-RSH-CAM's gap was always wider than the measured one, by 0.7 eV on average. So this gap may be too wide, and levels may lie nearer one edge or both than is given."]}, "run_times": {"this_property": ["Our DFT code, r²SCAN DFPT permittivity and Born charges with their ground state (6 atoms, 250 k-points, 250-point k-mesh for the density and further k-points of its own for the field's response): 16 s on 4 vCPUs (Intel Xeon).", "Our DFT code, RPA@r²SCAN dielectric matrix at one q-point with its ground state (6 atoms, 8 k-points, 501 empty bands, 150 eV screening cutoff): 3 s on 4 vCPUs (AMD EPYC).", "Our DFT code, DD-RSH-CAM single point (6 atoms, 200 k-points): 9 s on 16 vCPUs (AMD EPYC).", "Our DFT code, r²SCAN single point (6 atoms, 160 k-points): 4 s on 4 vCPUs (AMD EPYC).", "Our DFT code, HSE06 single point (6 atoms, 200 k-points): 10 s on 16 vCPUs (AMD EPYC).", "Our DFT code, r²SCAN single point with band energies (6 atoms, 490 k-points, bands at 4 k-points): 6 s on 4 vCPUs (AMD EPYC).", "Our DFT code, r²SCAN DFPT Γ-point phonons, permittivity and Born charges with their ground state (6 atoms, 250 k-points, 250-point k-mesh for the density and further k-points of its own for the field's response): 24 s on 4 vCPUs (AMD EPYC).", "pydefect, finite-size charge corrections, 25 runs: 2 to 4 s each on 4 vCPUs, summing to 72 s.", "Its runs, timed or not, include those on the perfect crystal, and the semilocal search for the defect's structures."]}}